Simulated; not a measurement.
{"material": "amorphous SiO₂/largely crystalline HfO₂ with an oxide layer of 75% Sr and 25% Sc", "family": "dipole layers between amorphous silica and largely crystalline hafnia", "design": {"dopant": "Sc", "codopant": "Sr", "share": 75}, "added_cations_1e14_per_cm2": {"Sc": 1.81, "Sr": 5.44}, "method": "Learned potentials made this structure. NEP89 quenched the two films, and PET-MAD relaxed them, and then, with every mass set to 25 u, melted the middle of the stack at 5000 K, held it at 3200 K for 4.5 ps, cooled it to 1400 K in 9 ps and then to 100 K, and relaxed it. r²SCAN at 500 eV (PAW, Γ point, dipole correction) then relaxed it for up to 12 steps, towards 0.12 eV/Å. Atoms tagged 0 stayed where the potentials put them, and those tagged 2 moved as one body. The undoped stacks' and crystalline oxides' values were calculated beforehand in the DFT code, with the same PAW files. A threshold shift is the vacuum step of a blank, which is the same stack with a layer of HfO₂, less this stack's.", "check_against_measurements": "This method missed its check: for six elements, differences between mean shifts were 0.32 V off, where 0.25 was allowed and predicting no change gives 0.44. That supports a large change's direction, and not its size. The other quantities are unchecked. Measured with Sc alone, in other stacks: −0.05 V for a whole film of its oxide, with fixed charge taken out (Adachi et al., ECS Transactions 11(4), 157, 2007). Measured with Sr alone, in other stacks: the most negative of five caps of unknown dose (Kirsch et al., Applied Physics Letters, 2008), whose shifts were 0.25 to 0.6 V in size (Sivasubramani et al., VLSI Symposium 2007).", "limits": "There is no silicon channel, gate metal or fixed charge, and the layer was put at the interface by hand. The potentials have no explicit long-range electrostatics. PET-MAD's energies favour large dipoles more than r²SCAN's do, so it probably exaggerates differences between layers. The slab's free faces can set its gap. The melt's height is fixed by an assumed volume for each oxide, which the added thickness mostly repeats.", "note": "This is one small glass. Its step scatters from glass to glass by 0.6 to 1.2 V, depending on the layer, so only the mean of many is a prediction. A state's shares are as the DFT code divides it among the atoms, and another division would give other shares.", "zero_of_the_shifts": "The blank only adds HfO₂ to HfO₂, which should shift nothing, yet its vacuum step lies 0.26 ± 0.05 V from that of the stack with no layer, for an unknown cause. So the zero of these shifts is unsure by about that much, and those from the blank were mostly more negative than the measured ones.", "threshold_shift_of_all_cells_V": {"mean": -0.955, "standard_error": 0.077, "cells": 127, "mean_from_the_stack_with_no_layer": -0.691}, "r2SCAN": {"vacuum_step_hafnia_less_silica_eV": 0.051, "slab_gap_eV": 3.234, "highest_filled_state_shares": {"Si": 0.0, "O": 0.95, "Hf": 0.04, "Sr": 0.01, "Sc": 0.0}, "lowest_empty_state_shares": {"Si": 0.17, "O": 0.67, "Hf": 0.01, "Sr": 0.1, "Sc": 0.05}, "threshold_shift_V": -1.524, "largest_force_left_eV_per_angstrom": 0.084, "dopants": {"Sc": {"effective_coordination_number": 3.94, "oxygen_bond_angstrom": 1.973, "share_of_its_oxygens_on_Si": 0.62, "share_of_its_oxygens_on_Hf": 0.38}, "Sr": {"effective_coordination_number": 4.84, "oxygen_bond_angstrom": 2.537, "share_of_its_oxygens_on_Si": 0.6, "share_of_its_oxygens_on_Hf": 0.48}}, "Si_O_Si_bridges": 41, "oxygens_on_one_Si": 14, "O_O_bonds": 0}, "structure_from_the_learned_potentials": {"cell_angstrom": [10.5, 10.5, 29.0], "elements": "Si Si O O O O O Si O O Si O O O Si O O O Si O O Si Si O O O O Si O O O O Si O Si O Si O Si O O O O O Si O Si Si Si O O Si Si O O O O O O Si O O O O O Si O Si Si O Si O O O O Hf O Hf Hf Hf O O O O O O Hf Hf Hf O O O Hf Hf Hf O O O O O Hf O O O O Hf Hf O O Hf O Hf O O O Hf Hf O O O Hf Hf O O Hf O Hf Hf O Hf O Hf O O O O O O O O O O O O O Sr Sr O O Sr Sr O Sr Sr O O Sc Sc O O O", "tags": "00011101010000001100100100011011000111101101111110000000010110110001011022212212211211211212211211212222111122221212121212111122212211111111222211111111111111111", "positions_angstrom": [[7.484, 8.54, 6.196], [7.099, 0.85, 6.184], [1.597, 6.34, 5.853], [5.019, 9.844, 11.189], [5.431, 4.43, 12.395], [8.312, 1.249, 11.525], [4.735, 9.194, 8.862], [6.166, 2.148, 17.12], [6.748, 2.186, 5.318], [10.273, 2.787, 11.56], [2.865, 2.581, 6.32], [6.34, 3.605, 7.428], [8.898, 7.745, 6.242], [1.711, 3.65, 5.884], [1.023, 4.974, 6.495], [5.766, 0.5, 7.084], [3.414, 6.678, 11.506], [5.258, 9.135, 13.55], [5.43, 6.338, 5.959], [4.28, 2.982, 5.68], [5.007, 1.875, 12.103], [6.027, 9.98, 8.334], [9.657, 0.68, 8.014], [3.867, 0.083, 15.341], [5.428, 6.012, 7.574], [2.886, 7.628, 7.81], [1.308, 4.886, 8.097], [4.272, 3.37, 12.05], [1.142, 6.319, 10.413], [9.919, 5.189, 6.303], [6.725, 0.312, 9.52], [1.143, 8.13, 12.193], [6.574, 5.019, 8.211], [10.076, 2.051, 8.809], [5.82, 3.424, 5.887], [1.613, 3.105, 9.95], [4.144, 0.616, 11.554], [6.091, 7.338, 11.709], [2.096, 7.424, 11.104], [6.456, 7.503, 5.529], [3.256, 1.137, 10.269], [9.87, 4.575, 9.705], [7.07, 8.876, 7.744], [3.428, 4.254, 17.027], [5.98, 8.867, 12.073], [6.488, 4.91, 9.794], [0.976, 8.517, 13.795], [3.748, 9.706, 14.048], [7.96, 0.067, 10.549], [3.097, 2.569, 7.92], [2.08, 8.963, 5.724], [1.762, 10.338, 6.554], [2.645, 7.499, 6.205], [8.332, 1.097, 7.204], [2.472, 10.2, 7.998], [7.482, 9.965, 5.384], [10.321, 6.966, 8.254], [2.387, 8.734, 10.135], [4.007, 6.961, 5.516], [0.409, 5.725, 9.15], [3.125, 0.104, 12.727], [2.395, 1.121, 5.8], [9.259, 10.262, 9.421], [4.046, 3.613, 10.378], [0.201, 0.15, 6.884], [9.241, 6.435, 7.132], [7.943, 5.784, 7.824], [0.016, 3.082, 10.016], [3.154, 8.936, 8.732], [7.506, 9.412, 11.686], [3.056, 2.624, 9.531], [5.884, 4.93, 5.231], [5.738, 4.188, 21.752], [5.74, 7.689, 21.746], [8.266, 0.695, 21.946], [8.147, 6.058, 18.221], [8.263, 7.693, 21.943], [4.482, 0.688, 23.329], [0.442, 0.638, 19.52], [9.731, 4.191, 23.341], [3.012, 7.685, 21.936], [9.841, 2.421, 19.281], [1.634, 5.963, 20.071], [0.491, 0.701, 21.748], [6.993, 9.604, 20.074], [1.285, 4.066, 18.158], [4.483, 4.186, 23.335], [7.964, 3.967, 15.69], [5.72, 0.738, 19.647], [5.772, 2.44, 23.709], [9.009, 2.255, 15.74], [0.487, 4.189, 21.758], [9.732, 7.692, 23.33], [2.816, 5.799, 18.227], [5.736, 3.976, 19.707], [3.332, 2.434, 23.764], [7.801, 6.031, 16.157], [6.957, 2.414, 20.195], [0.523, 9.443, 23.692], [1.7, 2.504, 20.199], [1.9, 9.439, 22.225], [0.49, 7.687, 21.748], [3.016, 0.692, 21.939], [3.333, 9.436, 23.75], [6.735, 5.826, 19.849], [5.618, 7.944, 19.534], [3.028, 2.802, 18.568], [9.245, 4.311, 17.348], [8.582, 5.946, 23.763], [9.735, 0.692, 23.333], [5.742, 0.699, 21.75], [1.896, 2.439, 22.238], [1.773, 1.256, 17.976], [5.771, 9.44, 23.697], [4.302, 7.119, 18.325], [7.148, 5.941, 22.235], [10.481, 2.484, 17.057], [8.263, 4.192, 21.955], [1.156, 2.819, 15.523], [3.333, 5.941, 23.761], [0.414, 7.708, 19.484], [7.15, 9.443, 22.233], [9.894, 0.467, 17.653], [8.309, 9.278, 15.987], [8.36, 9.649, 18.034], [9.653, 9.412, 19.601], [4.48, 7.686, 23.325], [1.895, 5.936, 22.237], [8.584, 9.442, 23.761], [0.131, 4.172, 19.738], [0.522, 5.943, 23.709], [7.148, 2.442, 22.24], [6.56, 3.631, 17.789], [4.568, 9.652, 19.248], [1.638, 9.427, 20.0], [9.477, 7.602, 17.737], [4.426, 2.27, 19.958], [7.059, 7.87, 18.191], [1.606, 7.445, 17.902], [9.555, 5.924, 19.671], [8.584, 2.441, 23.769], [5.771, 5.94, 23.701], [0.524, 2.438, 23.712], [3.012, 4.188, 21.952], [2.558, 8.599, 14.302], [2.974, 9.479, 17.488], [0.715, 0.263, 11.515], [6.381, 2.499, 15.548], [4.632, 1.752, 17.515], [3.55, 2.546, 15.241], [0.609, 4.099, 13.616], [3.882, 4.628, 19.486], [7.781, 3.631, 11.729], [8.486, 0.45, 14.305], [2.959, 3.399, 12.926], [0.194, 7.338, 14.555], [5.14, 5.845, 11.025], [9.1, 7.528, 15.768], [8.616, 4.296, 13.891], [6.947, 0.848, 17.839], [0.176, 9.918, 13.704]]}, "structure_after_r2SCAN": {"cell_angstrom": [10.5, 10.5, 29.0], "elements": "Si Si O O O O O Si O O Si O O O Si O O O Si O O Si Si O O O O Si O O O O Si O Si O Si O Si O O O O O Si O Si Si Si O O Si Si O O O O O O Si O O O O O Si O Si Si O Si O O O O Hf O Hf Hf Hf O O O O O O Hf Hf Hf O O O Hf Hf Hf O O O O O Hf O O O O Hf Hf O O Hf O Hf O O O Hf Hf O O O Hf Hf O O Hf O Hf Hf O Hf O Hf O O O O O O O O O O O O O Sr Sr O O Sr Sr O Sr Sr O O Sc Sc O O O", "tags": "00011101010000001100100100011011000111101101111110000000010110110001011022212212211211211212211211212222111122221212121212111122212211111111222211111111111111111", "positions_angstrom": [[7.484, 8.54, 6.196], [7.099, 0.85, 6.184], [1.597, 6.34, 5.853], [5.148, 9.699, 11.165], [5.43, 4.333, 12.416], [8.432, 1.112, 11.537], [4.735, 9.194, 8.862], [6.556, 1.875, 17.008], [6.748, 2.186, 5.318], [10.288, 2.806, 11.591], [2.865, 2.581, 6.32], [6.34, 3.605, 7.428], [8.898, 7.745, 6.242], [1.711, 3.65, 5.884], [1.023, 4.974, 6.495], [5.766, 0.5, 7.084], [3.492, 6.685, 11.422], [5.492, 9.076, 13.523], [5.43, 6.338, 5.959], [4.28, 2.982, 5.68], [5.168, 1.787, 12.001], [6.027, 9.98, 8.334], [9.657, 0.68, 8.014], [4.089, -0.037, 15.296], [5.428, 6.012, 7.574], [2.886, 7.628, 7.81], [1.308, 4.886, 8.097], [4.338, 3.238, 11.987], [1.186, 6.321, 10.397], [9.919, 5.189, 6.303], [6.765, 0.303, 9.51], [1.231, 8.131, 12.181], [6.574, 5.019, 8.211], [10.076, 2.051, 8.809], [5.82, 3.424, 5.887], [1.639, 2.919, 9.985], [4.304, 0.502, 11.5], [6.237, 7.197, 11.785], [2.15, 7.425, 11.075], [6.456, 7.503, 5.529], [3.402, 1.039, 10.227], [9.924, 4.554, 9.712], [7.07, 8.876, 7.744], [4.045, 4.174, 16.936], [6.152, 8.752, 12.039], [6.5, 4.879, 9.786], [1.225, 8.418, 13.807], [3.97, 9.597, 14.003], [8.043, -0.009, 10.497], [3.097, 2.569, 7.92], [2.08, 8.963, 5.724], [1.762, 10.338, 6.554], [2.645, 7.499, 6.205], [8.332, 1.097, 7.204], [2.472, 10.2, 7.998], [7.482, 9.965, 5.384], [10.321, 6.966, 8.254], [2.407, 8.745, 10.128], [4.007, 6.961, 5.516], [0.419, 5.728, 9.156], [3.32, 0.02, 12.71], [2.395, 1.121, 5.8], [9.284, 10.214, 9.345], [4.085, 3.54, 10.34], [0.201, 0.15, 6.884], [9.241, 6.435, 7.132], [7.943, 5.784, 7.824], [0.039, 3.051, 10.037], [3.154, 8.936, 8.732], [7.642, 9.243, 11.512], [3.099, 2.526, 9.529], [5.884, 4.93, 5.231], [6.592, 4.089, 21.759], [6.594, 7.589, 21.752], [9.12, 0.595, 21.953], [8.931, 6.0, 18.321], [9.117, 7.594, 21.95], [5.336, 0.589, 23.336], [1.154, 0.56, 19.567], [10.585, 4.091, 23.348], [3.866, 7.586, 21.943], [10.592, 2.356, 19.438], [2.453, 5.872, 20.066], [1.345, 0.602, 21.755], [7.848, 9.5, 20.058], [1.941, 3.99, 18.156], [5.337, 4.087, 23.342], [8.372, 3.819, 15.899], [6.539, 0.6, 19.717], [6.626, 2.341, 23.716], [9.491, 2.194, 15.906], [1.341, 4.089, 21.765], [10.586, 7.592, 23.337], [3.541, 5.703, 18.19], [6.482, 3.83, 19.693], [4.186, 2.335, 23.771], [8.398, 5.892, 16.286], [7.752, 2.309, 20.182], [1.377, 9.344, 23.699], [2.521, 2.412, 20.196], [2.754, 9.34, 22.232], [1.344, 7.588, 21.754], [3.87, 0.592, 21.946], [4.187, 9.337, 23.757], [7.518, 5.674, 19.846], [6.338, 7.81, 19.571], [3.709, 2.708, 18.494], [9.753, 4.189, 17.563], [9.436, 5.847, 23.77], [10.589, 0.593, 23.34], [6.596, 0.599, 21.757], [2.75, 2.339, 22.245], [2.333, 1.201, 17.952], [6.625, 9.34, 23.704], [5.031, 7.012, 18.369], [8.002, 5.842, 22.241], [11.028, 2.422, 17.164], [9.117, 4.092, 21.962], [1.549, 2.846, 15.536], [4.187, 5.842, 23.768], [1.227, 7.637, 19.514], [8.004, 9.344, 22.24], [10.422, 0.45, 17.773], [8.785, 9.212, 16.094], [9.058, 9.49, 18.152], [10.458, 9.29, 19.651], [5.334, 7.586, 23.331], [2.749, 5.836, 22.244], [9.438, 9.342, 23.768], [0.897, 4.117, 19.799], [1.376, 5.844, 23.716], [8.002, 2.343, 22.247], [6.996, 3.346, 17.675], [5.346, 9.531, 19.367], [2.445, 9.36, 19.99], [10.171, 7.577, 17.72], [5.235, 2.119, 19.756], [7.75, 7.751, 18.23], [2.348, 7.368, 17.89], [10.369, 5.905, 19.731], [9.438, 2.342, 23.775], [6.625, 5.84, 23.708], [1.378, 2.339, 23.719], [3.866, 4.088, 21.959], [2.835, 8.437, 14.183], [3.715, 9.464, 17.595], [0.848, 0.373, 11.747], [6.892, 2.193, 15.446], [4.994, 1.548, 17.256], [3.854, 2.444, 15.171], [0.803, 4.115, 13.698], [4.63, 4.472, 19.397], [7.833, 3.464, 11.962], [8.707, 0.448, 14.565], [3.011, 3.15, 12.832], [0.522, 7.158, 14.516], [5.205, 5.781, 11.066], [9.52, 7.465, 15.801], [8.826, 4.112, 14.017], [7.395, 0.661, 17.777], [0.438, 9.828, 13.861]]}, "run_times": ["melt and quench of 2 cells with the learned potential PET-MAD, 64 runs (161 atoms): 1,983 to 5,101 s each on 4 vCPUs (AMD EPYC, Intel Xeon).", "r²SCAN relaxation, 127 runs (161 atoms): 94 to 748 s each on 16 vCPUs (AMD EPYC, Intel Xeon).", "HSE06 single point, 4 runs (161 atoms): 388 to 964 s each on 16 vCPUs (AMD EPYC, Intel Xeon)."]}